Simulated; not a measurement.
{"what": "Modifying a surface, as before an etch: added O, on bare NbN(100)", "coverage": "16 O atoms in the cell, which is 20.6 per nm², or 2 for each (1×1) cell of the unreconstructed face", "series": "The coverage changes, through 1, 2, 4, 6, 8, 12 and 16 in the cell.", "method": "Plane-wave PAW DFT in our DFT code, with a smooth cutoff centred on 570 eV, a shifted 4×4 mesh, a dipole correction, and Gaussian smearing of 0.2 eV, extrapolated to zero. Slabs and gases were relaxed in r²SCAN+rVV10. RPBE and rev-vdW-DF2 are single points on the r²SCAN+rVV10 structures and lattice, and of those only rev-vdW-DF2 has dispersion. The cell keeps the untreated lattice, so a modified layer can be strained. Energies have no zero-point, thermal or spin–orbit terms, and none is a barrier. Each slab's energy had a search for lower electronic states, spin-polarised ones included. Each gas is the lowest of a few shapes, in each functional's own lowest spin, which needn't be the measured ground state.", "starting_surface": "Nb₃₂N₃₂, over 77.5 Å². The slab was cut from the bulk crystal, with 4 atomic layers. The lowest 2 are held at the bulk's places.", "search": "Basin hopping with short anneals, on the learned potentials PET-MAD-XS and PET-MAD-S (1.6), which have no spin, tried 21,600 structures, with the added atoms on the surface, in its bonds and beneath it. From the lowest, 200 more were tried on another learned potential. The lowest structures on like materials and at a neighbouring coverage (after a further search) were also tried here, first on a learned potential. The surface's own atoms could move, but none was added or lost. A structure didn't count if a molecule had come off, if two like added atoms had bonded, if one lay among the held atoms, or if it stood over 6 Å above the starting top. DFT calculated 19 of them and relaxed 4, with PET-MAD-S choosing the optimiser's steps. DFT ranked them without spin, apart from the few that had a search for lower states, and then tried 16 of the others again with spin. The lowest in this cell needn't be the real surface's form, nor one that it can reach.", "known_errors": "This surface's values haven't been checked against measurements. On elemental metals, r²SCAN+rVV10 overbound 14 measured adatoms by a mean 12% of their bonds (0.41 eV), and RPBE erred by 5%. Against nine measured enthalpies of reactions among main-group gases, the bare electronic energies were off by a mean 2% (0.16 eV) in r²SCAN+rVV10, 8% in RPBE, 5% in rev-vdW-DF2 and 2% in HSE06. Against four of tungsten's fluorides, which also lack spin–orbit coupling, r²SCAN+rVV10 overbound by a mean 7% (0.9 eV). Removal energies haven't been checked against measurements, and aren't etch rates. They can jump by several eV between coverages, with how well the hole heals. Of about 1,600 whose remaining atoms another calculation also reached, a fifth were over 10% lower with the rest in its lowest known form. RPBE's removal energies can be far below the others'. In one test each on Si, TiN and HfO₂, relaxing the slabs in RPBE at its own volume raised them by 1, 5 and 19% (up to 0.65 eV), which closed under a fifth of that difference. A second search, twice as hard and from another seed, ended over 0.05 eV a cell above or below the first in 3 of 78 plain overlayers, and in 33 of 76 rebuilt layers. Those 33 differed by a median 3% of the mean reaction energy (0.04 eV), and four by over 10%. On the same structures and one k-point, VASP differed from our DFT code by a mean 0.7% in both 173 reaction energies (0.01 eV) and 100 removal energies (0.03 eV). Lower structures can still have been missed. A rebuilt layer's shift of levels depends on the structure that its search ended in, which all the methods share. In 76 such layers a second search moved it by a mean 22% (0.24 eV) in r²SCAN+rVV10, and by up to 2 eV, with a change of sign. It moved 78 plain overlayers' shifts by a mean 4%, and seven of those by 0.05 to 0.5 eV.", "doubts": ["Some of these results are doubtful; see the notes after them."], "lowest_structure_in_r²SCAN+rVV10": "Back bonds broken in the cell: 30. Added atoms that lie beneath a neighbour: 8. Atoms other than H, N, O, S and halogens that lie over 1.2 Å from the starting places that they best match: 8 Nb (up to 5.9 Å; 8 lifted by over 1.5 Å, and at most 5.6). With so many moved, another matching of the atoms could give far fewer broken and new bonds. The added atoms have parted a group of 32 of its own atoms from the rest, so which atom came from where is unsure.", "reaction_energies_eV (negative is downhill)": [{"reaction": "1/2 O₂(g) → O(surface)", "mean_from_the_starting_surface": {"r²SCAN+rVV10": -3.58, "RPBE": -3.12, "rev-vdW-DF2": -3.35}, "methods_on_its_sign": "they agree", "mean_from_12_to_16_in_the_cell": {"r²SCAN+rVV10": -3.66, "RPBE": -3.08, "rev-vdW-DF2": -3.38}}, {"reaction": "O(g) → O(surface)", "mean_from_the_starting_surface": {"r²SCAN+rVV10": -6.41, "RPBE": -6.01, "rev-vdW-DF2": -6.43}, "methods_on_its_sign": "they agree"}, {"reaction": "H₂O(g) → O(surface) + H₂(g)", "mean_from_the_starting_surface": {"r²SCAN+rVV10": -1.1, "RPBE": -0.76, "rev-vdW-DF2": -0.92}, "methods_on_its_sign": "they agree"}], "taking_off_an_atom": {"about": "The energy to take one atom of the surface into the gas, alone or with ligands from within 5 Å. PET-MAD-S ranked up to 12 unlike atoms that have enough within that reach, mostly with only their own and the nearest others, and DFT relaxed what the easiest of those left behind. That had no further search, so each value is an upper bound on its reaction's energy in this cell. A lone atom was taken from a modified site. Bonds and moves are net changes, since a like atom can drop into the hole. Only these products were tried.", "from_this_surface": [{"leaves_as": "Nb(g)", "its_unpaired_electrons_in_r²SCAN+rVV10": 5, "energy_eV": {"r²SCAN+rVV10": 11.02, "RPBE": 9.71, "rev-vdW-DF2": 11.51}, "methods_on_the_sign": "they agree", "bonds_cut": {"Nb–N": 5, "Nb–O": 1}, "net_bonds_gained_by_the_rest": {"Nb–N": -1}, "atoms_tried": 3, "largest_move_of_the_rest_Å": 2.95}, {"leaves_as": "NbO₂(g)", "its_unpaired_electrons_in_r²SCAN+rVV10": 1, "energy_eV": {"r²SCAN+rVV10": 7.67, "RPBE": 5.46, "rev-vdW-DF2": 7.18}, "methods_on_the_sign": "they agree", "bonds_cut": {"Nb–N": 5, "Nb–O": 3}, "net_bonds_gained_by_the_rest": {"Nb–N": 1}, "its_ligands": "It had 1 of its 2 ligands, and took 1 from other atoms.", "atoms_tried": 3, "largest_move_of_the_rest_Å": 1.51}, {"leaves_as": "NO(g)", "its_unpaired_electrons_in_r²SCAN+rVV10": 1, "energy_eV": {"r²SCAN+rVV10": 7.08, "RPBE": 5.8, "rev-vdW-DF2": 6.58}, "methods_on_the_sign": "they agree", "bonds_cut": {"Nb–N": 4, "Nb–O": 2}, "net_bonds_gained_by_the_rest": {"Nb–Nb": 1, "Nb–N": 1, "Nb–O": 1}, "its_ligands": "It had none of its 1 ligand, and took 1 from other atoms.", "atoms_tried": 4, "largest_move_of_the_rest_Å": 1.6}], "from_the_starting_surface": [{"leaves_as": "Nb(g)", "its_unpaired_electrons_in_r²SCAN+rVV10": 5, "energy_eV": {"r²SCAN+rVV10": 8.64, "RPBE": 7.92, "rev-vdW-DF2": 9.38}, "methods_on_the_sign": "they agree", "bonds_cut": {"Nb–N": 5}, "atoms_tried": 1, "largest_move_of_the_rest_Å": 0.2}]}, "the_modified_layer": {"about": "All in r²SCAN+rVV10, as means over each group. For the surface's own atoms, two numbers are the values before and after the modification. Bonds are judged by distance. A back bond joins two of the starting surface's atoms, other than H and terminal groups, and counts as broken once it's 25% longer or another atom has gone into it. ICOHP (more negative for a stronger covalent bond, and not a bond energy) and the bond order ICOBI come from our DFT code's own, still provisional projection, and compare only between bonds of the same elements. Bader's charges are left out where their basins are in doubt. Löwdin's depend on the projection, and show only trends.", "added_atoms": [{"atoms": "8 O, bonded to 2 Nb, with at least one of those over 0.6 Å above it", "height_over_those_Å": 0.09, "Bader_charge_e": -1.09, "Löwdin_charge_e": -0.55, "O–Nb": {"length_Å": 1.911, "range_Å": [1.81, 2.0], "ICOHP_eV": -6.96, "ICOBI": 0.96}}, {"atoms": "8 O, bonded to 2 Nb", "height_over_those_Å": 0.83, "Bader_charge_e": -1.13, "Löwdin_charge_e": -0.63, "O–Nb": {"length_Å": 1.937, "range_Å": [1.86, 2.01], "ICOHP_eV": -6.26, "ICOBI": 0.88}}], "lowest_and_highest_added_atom_over_the_starting_top_Å": [-2.56, 3.61], "mean_distance_to_the_nearest_like_added_atom_Å": {"O": 2.86}, "the_surface's_atoms": [{"atoms": "16 Nb, bonded to 1 O of the added atoms", "rise_Å": -0.22, "Bader_charge_e": [1.84, 2.25], "change_of_Löwdin_charge_e": 0.29, "back_bonds_an_atom": {"before": 5.5, "kept": 5.0, "broken": 0.5}, "kept_back_bonds": {"to": "N", "length_Å": [2.196, 2.215], "ICOHP_eV": [-3.6, -3.57], "ICOBI": [0.51, 0.506]}}, {"atoms": "4 lifted Nb, bonded to 1 O of the added atoms", "rise_Å": 4.0, "Bader_charge_e": [1.6, 2.49], "change_of_Löwdin_charge_e": 0.64, "back_bonds_an_atom": {"before": 6.0, "kept": 5.0, "broken": 1.0}, "kept_back_bonds": {"to": "N", "length_Å": [2.231, 2.132], "ICOHP_eV": [-3.08, -4.49], "ICOBI": [0.404, 0.656]}}, {"atoms": "2 lifted Nb, bonded to 2 O of the added atoms", "rise_Å": 4.89, "Bader_charge_e": [1.6, 2.58], "change_of_Löwdin_charge_e": 0.82, "back_bonds_an_atom": {"before": 6.0, "kept": 2.0, "broken": 4.0}, "kept_back_bonds": {"to": "N", "length_Å": [2.215, 1.958], "ICOHP_eV": [-3.14, -6.63], "ICOBI": [0.399, 1.04]}}, {"atoms": "2 lifted Nb, bonded to 4 O of the added atoms", "rise_Å": 5.61, "Bader_charge_e": [1.6, 2.63], "change_of_Löwdin_charge_e": 0.83, "back_bonds_an_atom": {"before": 6.0, "kept": 1.0, "broken": 5.0}, "kept_back_bonds": {"to": "N", "length_Å": [2.216, 1.846], "ICOHP_eV": [-3.06, -8.51], "ICOBI": [0.396, 1.5]}}], "broken_back_bonds_in_the_cell": 30}, "levels_eV": {"work_function_before_and_after": {"r²SCAN+rVV10": [3.18, 4.36], "RPBE": [3.0, 4.21], "rev-vdW-DF2": [3.56, 4.62]}, "its_change": {"r²SCAN+rVV10": 1.18, "RPBE": 1.21, "rev-vdW-DF2": 1.06}}, "other_structures": {"others_that_r²SCAN+rVV10_relaxed_to_within_0.01_to_0.2_eV_a_cell": 0}, "structure": {"about": "Relaxed in r²SCAN+rVV10, in Cartesian Å, and without its 16 deepest atoms.", "cell": [[8.805, 0.0, 0.0], [0.0, 8.805, 0.0], [0.0, 0.0, 26.0]], "added": ["O 0.05 6.65 12.36", "O 2.25 4.46 12.36", "O 4.46 2.25 12.36", "O 6.65 0.05 12.36", "O 2.12 8.39 12.29", "O 6.52 3.98 12.29", "O 3.98 6.52 12.29", "O 8.39 2.12 12.29", "O 4.43 4.43 6.20", "O 0.03 0.03 6.20", "O 2.22 6.62 6.20", "O 6.62 2.22 6.20", "O 8.79 4.39 6.20", "O 4.39 8.79 6.20", "O 2.19 2.19 6.19", "O 6.59 6.59 6.19"], "others": ["Nb 2.04 6.44 12.08", "Nb 6.44 2.03 12.08", "Nb 7.79 7.79 11.35", "Nb 3.38 3.39 11.35", "Nb 6.75 4.52 10.47", "Nb 0.12 2.35 10.47", "Nb 2.35 0.12 10.47", "Nb 4.52 6.75 10.47", "N 2.17 2.17 10.34", "N 6.57 6.57 10.34", "N 0.10 0.10 10.28", "N 4.51 4.51 10.28", "N 2.26 6.66 10.26", "N 6.66 2.26 10.26", "N 8.67 4.27 10.24", "N 4.27 8.67 10.24", "N 4.41 6.60 8.35", "N 0.00 2.19 8.35", "N 6.60 4.41 8.35", "N 2.19 0.00 8.35", "N 2.21 4.42 8.17", "N 0.01 6.61 8.17", "N 6.61 0.01 8.17", "N 4.42 2.21 8.17", "Nb 8.75 8.75 8.03", "Nb 4.35 4.35 8.03", "Nb 0.09 4.50 8.03", "Nb 4.50 0.09 8.03", "Nb 2.15 6.56 8.02", "Nb 6.56 2.15 8.02", "Nb 2.30 2.30 8.00", "Nb 6.71 6.71 8.00", "Nb 4.40 4.40 4.20", "Nb 6.60 6.60 4.20", "Nb 4.40 0.00 4.20", "Nb 6.60 2.20 4.20", "Nb 0.00 4.40 4.20", "Nb 2.20 6.60 4.20", "Nb 0.00 0.00 4.20", "Nb 2.20 2.20 4.20", "N 6.60 4.40 4.20", "N 0.00 6.60 4.20", "N 6.60 0.00 4.20", "N 0.00 2.20 4.20", "N 2.20 4.40 4.20", "N 4.40 6.60 4.20", "N 2.20 0.00 4.20", "N 4.40 2.20 4.20"]}, "notes_on_the_results": {"doubts": ["An added atom is bonded to a held one, so the slab is thin for this layer.", "In r²SCAN+rVV10 the work function of the slab's held back has moved by -0.67 eV (19%), so the slab is thin for this layer."]}, "run_times": ["r²SCAN+rVV10 relaxation of the starting surface in our DFT code, with other functionals' single points (64 atoms): 2,398 s on 16 vCPUs (Intel Xeon).", "r²SCAN+rVV10 relaxations of a gas in our DFT code, with other functionals' single points, 7 runs (1 to 3 atoms): 29 to 966 s each on 8 vCPUs (AMD EPYC, Intel Xeon).", "relaxations with the treatment undone, on the learned potential PET-MAD-S (1.6): 17 s on 32 vCPUs (Intel Xeon 6975P-C).", "r²SCAN+rVV10 relaxations of the surfaces that products leave behind, in our DFT code, with other functionals' single points, 2 runs (63 to 79 atoms): 1,122 to 4,580 s each on 32 vCPUs (AMD EPYC 9755, Intel Xeon 6975P-C).", "basin hopping on the learned potentials PET-MAD-XS and PET-MAD-S (1.6), 3 runs (80 atoms): 1,579 to 2,458 s each on 16 vCPUs (AMD EPYC, Intel Xeon).", "random changes to structures, with no calculation: 6 s on 4 vCPUs (AMD EPYC).", "relaxations with a learned potential, and not DFT, 3 runs (80 atoms): 1 to 33 s each on one shared H100.", "r²SCAN+rVV10 relaxations of a coverage's candidates in our DFT code, with other functionals' single points, 2 runs (80 atoms): 2,560 to 3,819 s each on 32 vCPUs (AMD EPYC 9755)."]}